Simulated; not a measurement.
{"formula": "Ni3Al", "space_group": "Pm-3m", "property": "sound speeds, the Debye temperature, and rough estimates of the thermal conductivity", "method": {"name": "Christoffel's equation for sound, starting from the crystal as relaxed in PBEsol", "program": "dft", "run_in": "PBEsol", "by_quantity": ["Debye temperature, longitudinal speed of sound, transverse speed of sound: PBEsol, from the elastic constants"], "in_general": "The elastic constants, from strained cells in the ground state's own method, give the speeds and the Debye temperature. Cahill's model gives the conductivity of a glass, and Slack's formula a rough one for the crystal, with no scattering calculated and the anharmonicity guessed from Poisson's ratio. In our test on 51 measured crystals, with r²SCAN's elastic constants, Slack's was typically off by a factor of 2.6, either way. The ground state's own program gives the stresses. Our own scripts fit the elastic constants to them, and apply the published formulas."}, "structure": {"cell": {"a": 3.519}, "sites": [["Ni", "3c", 0, 0.5, 0.5], ["Al", "1a", 0, 0, 0]], "relaxed_in": "PBEsol", "starting_structure": "a calculated one from the Materials Project"}, "values": {"longitudinal_sound_speed_of_a_polycrystal_in_km/s": 6.57, "shear_sound_speed_of_a_polycrystal_in_km/s": 3.54, "Debye_mean_of_the_sound_speeds_in_km/s": 3.88, "highest_sound_speed_in_any_direction_in_km/s": 7.19, "lowest_sound_speed_in_any_direction_in_km/s": 2.6, "acoustic_impedance_of_a_polycrystal_in_MRayl": 50.8, "Debye_temperature_from_the_elastic_constants_in_K": 521, "least_lattice_thermal_conductivity_at_300_K_by_Cahill's_model_in_W/(m_K)": 1.26, "lattice_thermal_conductivity_at_300_K_by_Slack's_formula_in_W/(m_K)": null}, "notes_on_the_results": {"notes": ["Sound, from the elastic constants by the DFT code's PBEsol: in a polycrystal 6.57 km/s lengthwise and 3.54 in shear, from a bulk modulus of 205 GPa, a shear modulus of 97.0 GPa and a density of 7.74 g/cm³. Its acoustic impedance is 50.8 MRayl.", "The three waves' speeds in km/s are 5.95, 4.35 and 4.35 along a. Over all directions they range from 2.60 to 7.19.", "Debye temperature: 521 K, from a mean speed of 3.88 km/s, which is over the single crystal's directions and weights the slowest waves most.", "Cahill's model gives 1.26 W/(m K) at 300 K for the conductivity that its lattice would have as a glass, which is roughly the least that it could have.", "In PBEsol it is a metal, whose electrons carry and scatter heat, so Slack's estimate is left out."]}, "run_times": {"this_calculation": ["PBEsol relaxation in a fixed cell for the elastic constants, 3 runs (4 atoms, 21×21×21 k-mesh, spin-polarised, 1 step): 10 to 39 s each on 16 vCPUs, summing to 79 s."]}}